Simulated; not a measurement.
{"formula": "CsPbI2Br", "space_group": "Pnma", "property": "relaxed structure and ground state", "method": {"name": "AM05", "program": "VASP 6.6.1", "in_general": "The crystal is relaxed with density functional theory in VASP, a plane-wave PAW code, using AM05, a GGA functional, with spin. DFT starts from a learned potential's guess (PET-MAD or PET-OMat) where that lies near the starting structure, and from the starting structure too where the guess goes far. A few collinear magnetic orders are tried wherever a moment survives, and the relaxation keeps the starting symmetry unless such an order lowers it. All this is at 0 K, for perfectly ordered crystals, without zero-point energy, spin–orbit coupling, a Hubbard U or long-range dispersion forces. VASP gives the energies, forces and stresses, and our own optimiser moves the atoms and the cell, with the stress corrected for the finite cutoff.", "caveats": ["Spin–orbit coupling, which is left out, may narrow this gap. In our tests on 186 insulators with lead, pooled over methods from PBE and r²SCAN to hybrids and G₀W₀, it took 0.3 eV off the gap in the median, and up to 1.4.", "The real perovskite has I and Br mixed. This is an ordered model of it."]}, "values": {"volume_Å3_per_atom": 45.81, "density_g_per_cm3": 4.88, "formation_energy_eV_per_atom": -1.092, "band_gap_eV": 1.78, "least_direct_gap_eV": 1.78, "magnetic_order": "none"}, "structure": {"cell": {"a": 9.002, "b": 11.707, "c": 8.694}, "sites": [["Cs", "4c", 0.0717, 0.25, 0.5081], ["Pb", "4a", 0, 0, 0], ["I", "8d", 0.2081, 0.5438, 0.7054], ["Br", "4c", 0.477, 0.25, 0.5797]], "relaxed_in": "AM05", "starting_structure": "a guess, made by putting Br on a third of the I sites of the black orthorhombic CsPbI3 from the Crystallography Open Database", "before_relaxation": {"space_group": "Pnma", "cell": {"a": 8.708, "b": 12.264, "c": 8.427}, "sites": [["Cs", "4c", 0.0616, 0.25, 0.4799], ["Pb", "4a", 0, 0, 0], ["I", "8d", 0.1987, 0.5327, 0.6955], ["Br", "4c", 0.497, 0.25, 0.5646]]}}, "notes_on_the_results": {"notes": ["Relaxed CsPbI₂Br: space group Pnma, 20 atoms in the primitive cell, 45.81 Å³ per atom, 4.88 g/cm³", "Neighbours: Cs has 2 Br at 3.68 and 3.70 Å and 6 I (2 at 3.95, 2 at 4.04 and 2 at 4.08 Å). Pb has 2 Br at 3.01 Å and 4 I (2 at 3.21 and 2 at 3.22 Å) [PbBr₂I₄ octahedron]. I has 2 Pb at 3.21 and 3.22 Å (153° apart) and 3 Cs (1 at 3.95, 1 at 4.04 and 1 at 4.08 Å). Br has 2 Pb at 3.01 Å (152° apart) and 2 Cs at 3.68 and 3.70 Å.", "DFT ends in this structure both from the starting structure and from a learned potential's guess.", "Formation energy: −1.092 eV per atom, from bcc Cs (space group Im-3m), fcc Pb (space group Fm-3m), solid I₂ (space group Cmce) and solid Br₂ (space group Cmce).", "Magnetism: no moments survive from a start with parallel spins.", "Band gap (AM05): 1.78 eV, direct, at Γ. Spin–orbit coupling, which is left out, may narrow this gap. In our tests on 186 insulators with lead, pooled over methods from PBE and r²SCAN to hybrids and G₀W₀, it took 0.3 eV off the gap in the median, and up to 1.4."]}, "run_times": {"this_calculation": ["The learned potential PET-MAD, first guess at the structure, which DFT may not use (20 atoms): 11 s on 4 vCPUs (AMD EPYC).", "VASP, AM05 single point, 2 runs (20 atoms, 8 k-points, spin-polarised, light settings): 96 s to 2.1 min each on 32 vCPUs (AMD EPYC).", "The learned potential PET-OMat, finite-difference Hessian to precondition DFT's relaxation, 3 runs (20 atoms): 9 to 10 s each on 4 vCPUs (AMD EPYC), summing to 28 s.", "VASP, AM05 relaxation, 3 runs (20 atoms): from 4.1 min (24 k-points, 3 steps) to 6.3 min (4 k-points, 7 steps) on 32 vCPUs, summing to 15 min.", "VASP, AM05 single point with band energies (20 atoms, 18 k-points, bands at 51 k-points): 7.1 min on 32 vCPUs (AMD EPYC).", "Together these used 14 vCPU-hours."]}}